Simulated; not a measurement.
{"property": "binding of a point defect to a dislocation", "host": "SiC", "host_structure": "zinc-blende", "dislocation": "Lomer edge dislocation", "burgers_vector": "1/2⟨110⟩, 3.08 Å long", "line": "⟨110⟩", "glide_plane": "{001}", "core": "C core", "form": "5/7 ring (rings as seen along the line)", "defect": "B in place of C", "series": ["Substitutes for C, and its vacancy, at the Lomer edge dislocation (C core) in 3C-SiC, by defect", "B in place of C at the dislocations of 3C-SiC, by dislocation"], "definition": "The defect's energy in the perfect crystal less that at its best place found at the core, each over the same cell without it, so that a positive value means attraction. The defect is defined by the atoms added and removed, and may take any shape. The main value has the Fermi level at the middle of each method's own gap, and on each side the charge that HSE06 makes stable there, among those found. The cores' own bands keep their filling.", "cell": "A periodic cell of 560 atoms, 12.3 Å long along the line, has two straight dislocations of opposite sign. Each lies 15 Å from the nearest other, and the cell was strained to cancel its mean stress, except along the line. The two cores are chemically unlike. One dislocation takes the defect.", "method": "Plane-wave PAW DFT in our DFT code, at 0 K, with no vibrations or spin–orbit coupling. Every run has a cutoff of 330 eV (the middle of its fade, and below the program's default for many elements) and Gaussian smearing of 0.01 eV. r²SCAN relaxed the structures, at its own lattice. The values in HSE06 and a dielectric-dependent r²SCAN hybrid (15.3% exact exchange, which is 1/ε∞ in r²SCAN) are single points on those. Each supercell's energy follows our DFT code's search for lower electronic states, magnetic ones included. The reference is a perfect supercell of 576 atoms with the same length along the line. Forces are under 0.02 eV/Å, at the k-point (¼, ¼, ¼). Charged cells have Kumagai and Oba's correction, with r²SCAN's static permittivity (a mean of 9.8), and the two cells are aligned by the potential at the atoms farthest from the cores. A charge counts only where our own test finds its carriers bound to the defect, and not spread through the cell or along a core. A carrier that only a hybrid's own relaxation would trap is missed.", "search": "At the core the learned potential PET-MAD made 55 relaxations, from unlike sites and from random leaps. At each charge of the main search another learned potential relaxed 32 starts. DFT relaxed 17 structures: the lowest of those and some sites picked for their strain or bonding, and at other charges its own lowest and some with a bond opened. The perfect crystal was searched likewise, with 6 in DFT.", "known_errors": "This kind of calculation missed its small check against measurements. In Si, r²SCAN binds neutral O 44% and neutral B 90% more strongly than measured, and neutral Au 53% more weakly, though measurements average over sites. A weaker check of sites, mostly against images of nitride alloys, passed with 9 of 10: in eight cases in GaN, AlN and diamond (four from one experiment) r²SCAN puts the solute on the observed side of the core, as its size alone would, and in GaN it picks the dislocation that gathers more Al, but not the one that gathers more Mg. Binding energies in other hosts, and the charge levels, are unchecked. In 15 repeats, a cell with 1.8 times the atoms changed r²SCAN's binding by 0.025 eV (3%) on average, and by up to 0.08 eV (20%) for a charged dopant in GaAs. In 5, a longer line changed it by 0.016 eV (1%) on average. In 29 random cases, two searches from different seeds, one twice as wide and neither with exchanges of atoms, gave main values within 0.05 eV in 25. For a vacancy and an interstitial in SiC they differed by 0.6 and 0.7 eV (19 and 66%). In 6 cases the energy at some charge differed by over 0.1 eV, so the other charges and the levels are less sure. On 67 bindings in 14 semiconductors, r²SCAN in VASP differed by 0.024 eV (2%) on average, and at most by 0.18 eV (43%), for Cu in InP. That leaves out five in which VASP ended in another spin state, and those in which it gave no value. In 58 tests of r²SCAN, PBEsol and RPBE on small cells, these settings gave forces within 0.5% of those at 600 eV with the default cores.", "doubts": ["Some of these results are doubtful; see the notes after them."], "charge": {"at_the_core": 0, "in_the_perfect_crystal": -1}, "binding_energy_eV": {"r²SCAN": 1.07, "HSE06": 1.09, "dielectric-dependent r²SCAN hybrid": 1.08}, "by_charge": {"+3": {"r²SCAN at the core": "leaves holes in a band", "r²SCAN in the perfect crystal": "leaves holes in a band"}, "+1": {"r²SCAN at the core": "1 C + 1 Si at 1.56–1.93 Å, 0.0 μB", "binding_eV": {"r²SCAN": 1.98, "HSE06": 2.19}}, "0": {"binding_eV": {"r²SCAN": 1.51, "HSE06": 1.53}}, "−1": {"r²SCAN at the core": "4 Si at 1.95–1.99 Å, 0.0 μB", "r²SCAN in the perfect crystal": "4 Si at 1.91 Å, 0.0 μB", "binding_eV": {"r²SCAN": 1.06, "HSE06": 1.04}}}, "charge_levels": {"about": "Transitions between the charges that count, in eV above the perfect crystal's valence edge, so with no shallow, hydrogen-like ones. HSE06 has only the charges that r²SCAN makes stable in or near its gap, at the core or in the crystal. The core's are given only within the window in which the clean core stays neutral, as judged by the clean array's bands and by opening a bond to trap two carriers.", "r²SCAN": {"crystal's_gap": 1.72, "in_the_perfect_crystal": {"+1/0": 0.03, "0/−1": 0.42}, "window": [0.34, 1.66], "at_the_core": {"+1/0": 0.49, "0/−1": 0.87}, "binding_eV_with_the_Fermi_level_at_the_window's_ends": [1.66, 1.06]}, "HSE06": {"crystal's_gap": 2.23, "in_the_perfect_crystal": {"+1/0": 0.13, "0/−1": 0.67}, "window": [0.34, 2.18], "at_the_core": {"+1/0": 0.79, "0/−1": 1.15}, "binding_eV_with_the_Fermi_level_at_the_window's_ends": [1.98, 1.04]}}, "by_place": {"about": "r²SCAN's binding at each unlike place that it relaxed, with the charge −1 there and in the perfect crystal. ", "columns": ["x from the core's middle (Å)", "y", "the clean site's volume (% over the crystal's)", "nearest atoms", "binding (eV)"], "rows": [[0.0, -4.3, 10.1, "4 Si at 1.95–1.99 Å", 1.06], [1.7, -2.1, 12.5, "4 Si at 1.95–2.04 Å", 0.99], [0.7, 0.4, -4.6, "1 C + 3 Si at 1.67–1.96 Å", 0.91], [7.8, -6.7, 0.0, "4 Si at 1.90–1.92 Å", 0.02, "between the dislocations"], [0.0, 2.7, -13.3, "4 Si at 1.82–1.84 Å", -1.25]]}, "structures_in_r²SCAN": {"about": "Of the main states. Atoms are given in Å from the guest, with z along the line, and at the core y normal to {001}. The crystal's nearest neighbours are 1.89 Å apart. A Löwdin charge depends on its basis, and suits only a comparison of the two places.", "clean_core": {"period_ang": 3.08, "in_6.16_ang_of_line": {"rings_of_3_4_5_or_7_atoms": {"5": 4, "7": 4}, "atoms_without_their_four_usual_neighbours": {"C bonded to 1 C and 3 Si": 4}}, "shortest_and_longest_bonds_ang": {"Si–C": [1.79, 2.07], "C–C": [1.64, 1.64]}, "least_and_greatest_bond_angle_deg": [92, 129]}, "at_the_core": {"ang_from_the_core's_middle": 0.8, "side": "level with its middle", "clean_site's_Voronoi_volume_percent_over_the_crystal's": -4.6, "clean_site's_neighbours": {"C": 1, "Si": 3}, "electron's_potential_energy_at_the_clean_site_over_the_far_atoms'_eV": -0.61, "ang_off_its_site": 0.16, "host_atoms_that_moved_over_0.3_bonds": 0, "Lowdin_charge_e": -0.64, "moment_added_to_the_cell_muB": 1.0, "guest's_Hirshfeld_moment_muB": 0.17, "atoms": ["B 0.00 0.00 0.00", "C -1.61 0.09 0.00", "Si 1.32 -1.39 0.00", "Si 0.62 1.17 -1.54", "Si 0.62 1.17 1.54", "Si -1.98 1.13 -1.53", "Si -1.98 1.13 1.53", "C -0.70 2.38 -1.54", "C -0.70 2.38 1.55", "Si -2.75 -1.33 0.00", "C 0.11 0.09 -3.08", "C 0.11 0.09 3.08", "C 3.11 -0.30 0.00", "C 1.10 -2.49 1.56", "C 1.10 -2.49 -1.56"]}, "in_the_perfect_crystal": {"nearest_atoms": "4 Si at 1.91 Å", "ang_off_its_site": 0.0, "host_atoms_that_moved_over_0.3_bonds": 0, "Lowdin_charge_e": -1.14, "moment_added_to_the_cell_muB": 0.0, "charge_correction_eV": 0.1, "atoms": ["B 0.00 0.00 0.00", "Si -0.90 0.64 1.56", "Si -0.90 0.64 -1.56", "Si 0.00 -1.91 0.00", "Si 1.80 0.64 0.00", "C 0.00 0.00 3.11", "C 0.00 0.00 -3.11", "C -1.80 -2.54 0.00", "C 0.90 -2.54 1.55", "C 2.70 0.00 1.55", "C 0.90 -2.54 -1.55", "C 2.70 0.00 -1.55", "C -2.70 0.00 1.56", "C 1.80 2.54 0.00", "C -0.90 2.54 1.56", "C -0.90 2.54 -1.56", "C -2.70 0.00 -1.56"]}}, "notes_on_the_results": {"doubts": ["So whatever happens over about 5 Å from a core may owe more to the cell than to a lone dislocation."]}, "run_times": ["r²SCAN relaxation of the host alone in the dipole's cell, with a search for lower electronic states, in our DFT code (560 atoms): 261 s on 16 vCPUs (AMD EPYC).", "a search of a defect's sites and shapes, with the learned potential PET-MAD, 2 runs (560 to 576 atoms): 190 to 221 s each on 16 vCPUs (Intel Xeon).", "r²SCAN relaxation of the defect in the dipole's cell, with a search for lower electronic states, in our DFT code, 17 runs (560 atoms): 17 to 45 s each on one H100.", "relaxations with a learned potential, and not DFT, 8 runs (560 to 576 atoms): 5 to 13 s each on one shared H100.", "HSE06 single point of the defect in the dipole's cell, with a search for lower electronic states, in our DFT code, 3 runs (560 atoms): 29 to 31 s each on one H100.", "HSE06 single point of the host alone in the dipole's cell, with a search for lower electronic states, in our DFT code (560 atoms): 32 s on one H100.", "r²SCAN relaxation of carriers that the clean core traps, in the dipole's cell, with a search for lower electronic states, in our DFT code, 2 runs (560 atoms): 290 to 336 s each on 16 vCPUs (AMD EPYC).", "dielectric-dependent r²SCAN hybrid single point of the defect in the dipole's cell, with a search for lower electronic states, in our DFT code (560 atoms): 43 s on one H100.", "dielectric-dependent r²SCAN hybrid single point of the host alone in the dipole's cell, with a search for lower electronic states, in our DFT code (560 atoms): 39 s on one H200.", "r²SCAN relaxation of the host alone in the perfect supercell, with a search for lower electronic states, in our DFT code (576 atoms): 245 s on 16 vCPUs (AMD EPYC).", "r²SCAN relaxation of the defect in the perfect supercell, with a search for lower electronic states, in our DFT code, 6 runs (576 atoms): 17 to 122 s each on one H100.", "HSE06 single point of the defect in the perfect supercell, with a search for lower electronic states, in our DFT code, 3 runs (576 atoms): 30 to 36 s each on one H100.", "HSE06 single point of the host alone in the perfect supercell, with a search for lower electronic states, in our DFT code (576 atoms): 29 s on one H200.", "dielectric-dependent r²SCAN hybrid single point of the defect in the perfect supercell, with a search for lower electronic states, in our DFT code (576 atoms): 38 s on one H100.", "dielectric-dependent r²SCAN hybrid single point of the host alone in the perfect supercell, with a search for lower electronic states, in our DFT code (576 atoms): 36 s on one H200."]}